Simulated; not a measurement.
{"material": "amorphous As₄₀In₉Se₅₁", "nominal_atomic_percent": {"As": 40.0, "In": 9.0, "Se": 51.0}, "how_its_cells_were_made": "A learned potential (a NEP) cooled 6 melts of about 100 atoms (starting temperature 1200 K) at 0.7 K/ps, under 0.3 GPa, and another, PET-MAD, annealed them. VASP, in r²SCAN+rVV10 without spin, then relaxed each glass's atoms and volume at 0 K. The melts were cooled under a load, which was chosen to bring six trial glasses near their measured densities. So fast a quench leaves more disorder than a real glass has, and the composition may really crystallise or unmix.", "cell": "Number 1 of 6. One cell's values scatter about the glass's.", "atoms_in_the_cell": {"As": 39, "In": 9, "Se": 50}, "structure": {"method": "A learned potential's quench, last relaxed in r²SCAN+rVV10 by our DFT code.", "cubic_cell_side_angstrom": 13.964, "positions_angstrom": {"As": [[3.1, 12.11, 10.22], [12.22, 7.91, 6.48], [10.71, 3.93, 4.37], [12.0, 12.98, 12.13], [6.51, 11.85, 8.73], [12.09, 10.13, 5.2], [2.53, 4.56, 3.21], [13.41, 6.09, 10.43], [2.29, 0.69, 3.51], [5.46, 6.44, 9.27], [0.18, 3.78, 3.07], [4.95, 10.23, 7.64], [5.6, 2.06, 0.82], [7.33, 4.12, 7.06], [1.38, 3.81, 10.01], [2.81, 7.94, 7.22], [1.25, 13.91, 10.39], [13.32, 0.29, 5.78], [10.81, 6.35, 3.74], [7.53, 11.89, 2.85], [8.4, 8.68, 10.19], [0.67, 9.56, 10.02], [8.21, 4.29, 1.19], [13.4, 2.86, 8.79], [12.0, 5.51, 12.4], [2.67, 3.17, 1.1], [4.85, 11.6, 5.57], [2.76, 4.4, 8.02], [4.1, 7.66, 3.6], [9.88, 11.12, 2.31], [13.34, 3.72, 13.49], [0.75, 12.82, 4.23], [0.79, 1.72, 1.84], [13.16, 6.96, 4.33], [4.54, 9.64, 2.12], [9.92, 0.13, 6.94], [11.38, 12.89, 8.64], [12.42, 4.82, 1.6], [5.66, 4.17, 3.95]], "In": [[10.01, 2.12, 9.91], [8.61, 0.9, 12.73], [8.53, 10.63, 6.48], [6.32, 3.18, 10.93], [7.29, 10.03, 13.59], [3.12, 9.28, 12.77], [11.03, 8.9, 12.88], [1.35, 12.03, 0.74], [4.49, 1.52, 6.45]], "Se": [[2.41, 6.68, 2.17], [7.79, 5.19, 3.41], [4.61, 5.09, 11.09], [1.12, 9.62, 7.62], [1.59, 4.66, 13.51], [8.39, 10.76, 11.38], [10.74, 13.91, 13.95], [12.51, 8.28, 10.04], [10.08, 6.85, 6.04], [11.0, 2.95, 2.18], [6.94, 12.77, 6.36], [12.44, 2.01, 10.82], [9.35, 9.13, 1.04], [6.69, 9.66, 3.3], [10.32, 2.46, 7.38], [3.36, 13.36, 1.83], [5.46, 5.31, 6.06], [13.28, 12.59, 2.34], [6.75, 8.81, 6.95], [6.31, 2.27, 8.35], [13.13, 9.12, 3.26], [3.75, 11.78, 12.48], [1.29, 6.07, 7.09], [5.89, 4.41, 0.4], [5.3, 8.34, 0.15], [8.79, 3.49, 11.8], [7.72, 5.6, 8.94], [0.39, 13.76, 12.71], [11.11, 13.76, 4.9], [6.7, 12.35, 0.68], [2.73, 9.05, 5.01], [2.31, 7.95, 10.69], [1.61, 9.47, 0.87], [12.7, 10.85, 12.94], [2.68, 1.84, 10.61], [8.76, 13.87, 10.28], [5.77, 1.08, 12.54], [13.47, 12.55, 7.47], [6.3, 1.94, 4.61], [8.02, 1.87, 1.46], [10.49, 10.68, 8.18], [12.17, 4.96, 8.69], [13.0, 3.54, 5.13], [6.01, 8.43, 10.56], [3.31, 13.16, 6.52], [2.18, 2.65, 6.49], [9.27, 7.22, 11.89], [12.95, 7.29, 13.69], [9.83, 9.72, 4.34], [5.06, 13.46, 9.69]]}}, "density": {"method": "The volume that VASP's r²SCAN+rVV10 gave after the learned potential's quench.", "known_error": "It was about 4% under the measured density in 32 chalcogenide glasses and films.", "g_per_cm3": 4.82}, "thermal_conductivity": {"method": "Calculated by the harmonic theory of Allen and Feldman, in r²SCAN+rVV10 without spin, by our plane-wave PAW DFT code. That relaxed the cell's atoms again at its volume, to 0.003 eV/Å, and found its force constants by perturbation theory, at 300 eV and Γ. They were interpolated to 4×4×4 wavevectors, with the long-ranged forces of the Born charges. A mode's diffusivity sums its couplings to the others by the heat flux, and we gave that sum's delta function a Gaussian's standard deviation of 0.41 meV, which is four spacings of the lower half of the modes. The modes have Bose–Einstein statistics, and the structure is frozen at every temperature. Anharmonicity, the long free paths of sound waves, any electrons' heat and a film's interfaces are left out.", "known_error": "It usually reads low, and it failed its check on changes. For about 35 chalcogenide glasses and films at room temperature, it gave a median of about 0.75 of the measured value, and 0.6 to 1.15 for eight in ten. Most bulk selenides read about 0.7, as did Ge₂Sb₂Te₅, the best-measured film, while one laboratory's films and two Te-rich glasses mostly read high. It followed the changes among bulk Ge–Ga–Se glasses, but among like tellurides it did worse than assuming none. Other temperatures are unchecked, and many such glasses soften or crystallise below 600 K.", "at_300_k_w_per_m_k": 0.162, "along_x_y_and_z_at_300_k_w_per_m_k": [0.142, 0.158, 0.185], "by_temperature_w_per_m_k": {"100 K": 0.144, "150 K": 0.154, "200 K": 0.158, "250 K": 0.16, "300 K": 0.162, "400 K": 0.163, "500 K": 0.164, "600 K": 0.164}}, "dielectric_response": {"method": "Perturbation theory in r²SCAN+rVV10 by our DFT code, on one shifted k-point, with the ions' part from the harmonic modes at Γ. One soft mode can dominate that part in a cell.", "known_error": "These weren't checked against measurements, and defect levels in a quenched cell's gap can inflate them. In 99 chalcogenide cells the electronic constant was a median 6% above that of a method in VASP, and the static one 9%. In this cell, the program warned that the k-points may be too few for this response.", "electronic_dielectric_constant": 9.04, "static_dielectric_constant": 13.7, "mean_born_charges_e": {"As": 1.24, "In": 3.02, "Se": -1.51}}, "run_times": ["r²SCAN+rVV10 relaxation, perturbation theory with a field and Allen–Feldman sums in our DFT code (98 atoms): 1,132 s on 16 vCPUs (AMD EPYC)."]}